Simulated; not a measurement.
{"material": "amorphous SiO₂/largely crystalline HfO₂ with an oxide layer of 75% Y and 25% P", "family": "dipole layers between amorphous silica and largely crystalline hafnia", "design": {"dopant": "P", "codopant": "Y", "share": 75}, "added_cations_1e14_per_cm2": {"P": 1.81, "Y": 5.44}, "method": "Learned potentials made this structure. NEP89 quenched the two films, and PET-MAD relaxed them, and then, with every mass set to 25 u, melted the middle of the stack at 5000 K, held it at 3200 K for 4.5 ps, cooled it to 1400 K in 9 ps and then to 100 K, and relaxed it. r²SCAN at 500 eV (PAW, Γ point, dipole correction) then relaxed it for up to 12 steps, towards 0.12 eV/Å. Atoms tagged 0 stayed where the potentials put them, and those tagged 2 moved as one body. The undoped stacks' and crystalline oxides' values were calculated beforehand in the DFT code, with the same PAW files. A threshold shift is the vacuum step of a blank, which is the same stack with a layer of HfO₂, less this stack's. In trials with P alone, no chain of bonds joined the silica to the hafnia in 3 of 16 cells. The shift of such a cell is that of two separate faces with the oxide between them, and not of a bonded gate stack.", "check_against_measurements": "This method missed its check: for six elements, differences between mean shifts were 0.32 V off, where 0.25 was allowed and predicting no change gives 0.44. That supports a large change's direction, and not its size. The other quantities are unchecked. No measured shift was compared for P. Measured with Y alone, in other stacks: −0.14 V for 0.1 nm of its oxide, and −0.22 V for 0.7 nm (Zheng et al., IEEE Transactions on Electron Devices, 2022).", "limits": "There is no silicon channel, gate metal or fixed charge, and the layer was put at the interface by hand. The potentials have no explicit long-range electrostatics. PET-MAD's energies favour large dipoles more than r²SCAN's do, so it probably exaggerates differences between layers. The slab's free faces can set its gap. The melt's height is fixed by an assumed volume for each oxide, which the added thickness mostly repeats.", "note": "This is one small glass. Its step scatters from glass to glass by 0.6 to 1.2 V, depending on the layer, so only the mean of many is a prediction. A state's shares are as the DFT code divides it among the atoms, and another division would give other shares.", "zero_of_the_shifts": "The blank only adds HfO₂ to HfO₂, which should shift nothing, yet its vacuum step lies 0.26 ± 0.05 V from that of the stack with no layer, for an unknown cause. So the zero of these shifts is unsure by about that much, and those from the blank were mostly more negative than the measured ones.", "threshold_shift_of_all_cells_V": {"mean": -0.339, "standard_error": 0.076, "cells": 128, "mean_from_the_stack_with_no_layer": -0.074}, "r2SCAN": {"vacuum_step_hafnia_less_silica_eV": -0.254, "slab_gap_eV": 3.706, "highest_filled_state_shares": {"O": 0.93, "Si": 0.0, "Hf": 0.06, "Y": 0.01, "P": 0.0}, "lowest_empty_state_shares": {"O": 0.65, "Si": 0.14, "Hf": 0.02, "Y": 0.19, "P": 0.0}, "threshold_shift_V": -0.848, "largest_force_left_eV_per_angstrom": 0.08, "dopants": {"P": {"effective_coordination_number": 3.91, "oxygen_bond_angstrom": 1.529, "share_of_its_oxygens_on_Si": 0.38, "share_of_its_oxygens_on_Hf": 0.25}, "Y": {"effective_coordination_number": 4.87, "oxygen_bond_angstrom": 2.242, "share_of_its_oxygens_on_Si": 0.29, "share_of_its_oxygens_on_Hf": 0.54}}, "Si_O_Si_bridges": 43, "oxygens_on_one_Si": 11, "O_O_bonds": 0}, "structure_from_the_learned_potentials": {"cell_angstrom": [10.5, 10.5, 29.0], "elements": "O Si O Si O O Si Si O Si O Si O O O O Si O O O O Si Si O O O Si O O O O O Si O O O O Si O O O O Si O O Si Si Si O O O Si O O Si O O O O O O Si Si O O O O O Si Si Si Si O O O O O Hf O Hf O Hf O O O O Hf O O O Hf O O O Hf Hf O O O O O Hf O O O Hf O O O O O Hf Hf Hf Hf Hf Hf O O Hf O O O O Hf Hf O Hf O O Hf O Hf O O O O Hf Hf Hf O O O O O O Y O Y P Y O O O P O O O O Y O Y O O Y O", "tags": "1100011110000011101010000110011010101000100101000000110010011111111111001212111211112212122112111112212212221221121221222122121222221111221212111111111111111111111111", "positions_angstrom": [[4.106, 9.218, 12.872], [6.777, 1.124, 10.618], [5.775, 4.204, 5.336], [0.482, 7.724, 5.979], [7.397, 4.171, 7.346], [2.802, 3.649, 9.774], [5.179, 9.424, 11.617], [2.785, 2.462, 17.298], [6.542, 2.69, 11.662], [7.151, 4.893, 5.899], [1.87, 5.605, 8.215], [2.647, 4.184, 8.225], [4.549, 8.046, 6.237], [10.038, 4.964, 7.211], [6.891, 2.29, 9.404], [7.17, 4.954, 9.841], [6.492, 6.411, 9.527], [0.224, 9.252, 5.435], [7.625, 7.623, 9.505], [6.677, 8.81, 7.35], [5.441, 0.584, 11.522], [1.114, 0.074, 5.888], [10.056, 5.0, 5.58], [2.691, 8.866, 8.14], [0.391, 0.531, 7.256], [1.822, 5.224, 11.603], [2.921, 4.051, 11.354], [0.072, 7.45, 7.555], [1.223, 1.496, 5.106], [10.4, 5.999, 9.807], [1.807, 10.132, 10.432], [8.544, 4.627, 5.075], [2.686, 8.891, 9.792], [0.797, 4.043, 5.099], [2.774, 2.992, 12.572], [3.434, 2.932, 5.391], [6.844, 10.222, 9.615], [5.918, 7.465, 6.868], [4.088, 4.281, 7.49], [10.306, 6.548, 5.097], [4.875, 6.375, 13.389], [8.363, 1.619, 7.441], [0.286, 5.98, 8.235], [8.976, 3.406, 11.107], [2.669, 10.062, 5.941], [7.437, 3.981, 11.155], [9.507, 0.617, 8.063], [7.537, 9.067, 8.696], [5.611, 6.534, 8.161], [2.092, 7.518, 5.927], [8.942, 9.605, 8.168], [4.738, 3.371, 6.293], [8.243, 0.872, 11.39], [9.862, 1.372, 9.448], [7.131, 2.637, 7.831], [1.788, 3.089, 7.353], [1.933, 2.391, 15.963], [5.706, 2.26, 7.064], [6.842, 6.506, 5.931], [6.972, 5.083, 12.321], [6.563, 8.767, 12.06], [9.478, 1.841, 10.937], [5.462, 5.692, 12.058], [5.492, 6.67, 10.781], [4.489, 4.474, 11.604], [1.964, 7.559, 10.408], [5.846, 9.083, 16.059], [4.23, 9.024, 10.331], [1.059, 0.096, 11.819], [0.917, 6.463, 11.024], [1.808, 2.898, 5.715], [3.081, 8.616, 6.575], [0.105, 0.376, 18.134], [1.972, 9.096, 23.921], [8.817, 0.572, 20.087], [5.473, 9.094, 23.917], [7.476, 8.355, 18.408], [0.363, 6.602, 19.765], [10.058, 8.303, 18.873], [3.724, 2.696, 23.483], [8.908, 3.057, 16.81], [3.739, 0.851, 19.634], [6.918, 0.823, 17.965], [3.696, 6.094, 15.538], [3.726, 4.166, 22.092], [7.225, 4.164, 22.101], [8.567, 1.535, 15.682], [1.982, 6.653, 23.865], [1.835, 7.936, 19.983], [0.222, 4.168, 22.104], [7.222, 2.692, 23.487], [3.661, 9.45, 18.787], [5.507, 0.267, 20.34], [8.972, 6.652, 23.872], [3.786, 4.475, 19.49], [0.305, 1.54, 19.756], [6.23, 6.035, 15.444], [1.429, 7.621, 16.618], [2.049, 5.177, 20.314], [1.976, 3.844, 23.913], [7.227, 1.439, 21.901], [5.604, 0.4, 16.42], [3.731, 6.694, 21.907], [0.215, 1.442, 21.906], [7.674, 5.903, 17.851], [5.476, 5.283, 22.389], [0.22, 9.414, 22.107], [7.226, 6.692, 21.91], [5.405, 5.431, 20.197], [3.721, 9.414, 22.1], [8.971, 3.843, 23.921], [8.957, 4.346, 18.296], [2.086, 5.77, 16.837], [3.724, 7.945, 23.493], [3.868, 7.697, 19.881], [0.222, 7.947, 23.5], [8.973, 5.284, 22.396], [1.911, 0.245, 20.325], [5.474, 1.4, 23.853], [7.223, 7.944, 23.497], [3.722, 1.439, 21.901], [3.953, 1.278, 17.377], [7.225, 9.411, 22.102], [5.474, 6.65, 23.866], [8.752, 9.856, 18.383], [0.221, 2.696, 23.491], [0.403, 5.488, 18.055], [5.474, 0.028, 22.384], [0.225, 6.695, 21.915], [8.971, 9.095, 23.925], [1.971, 0.031, 22.39], [5.47, 3.842, 23.913], [7.104, 6.724, 19.652], [7.475, 3.52, 19.305], [6.6, 1.521, 15.04], [8.971, 5.826, 20.207], [1.971, 1.404, 23.857], [8.971, 0.031, 22.39], [6.828, 1.793, 19.785], [1.976, 5.284, 22.391], [4.835, 2.669, 19.617], [8.969, 1.401, 23.864], [2.164, 2.211, 18.807], [3.546, 6.325, 18.438], [0.013, 6.93, 12.265], [4.082, 0.557, 14.56], [5.03, 2.35, 13.309], [10.488, 9.571, 12.389], [8.687, 8.366, 12.483], [4.934, 5.627, 14.82], [7.453, 7.642, 16.258], [10.154, 3.287, 19.512], [9.81, 2.025, 14.316], [8.696, 10.126, 16.381], [3.192, 10.026, 13.828], [2.262, 0.404, 12.919], [5.723, 8.03, 20.209], [0.375, 1.596, 11.726], [3.304, 4.008, 17.496], [0.671, 7.45, 14.501], [1.096, 5.292, 15.083], [1.508, 9.196, 18.185], [2.344, 9.096, 14.627], [9.007, 7.794, 14.517], [1.076, 3.192, 14.202], [4.895, 4.12, 14.504]]}, "structure_after_r2SCAN": {"cell_angstrom": [10.5, 10.5, 29.0], "elements": "O Si O Si O O Si Si O Si O Si O O O O Si O O O O Si Si O O O Si O O O O O Si O O O O Si O O O O Si O O Si Si Si O O O Si O O Si O O O O O O Si Si O O O O O Si Si Si Si O O O O O Hf O Hf O Hf O O O O Hf O O O Hf O O O Hf Hf O O O O O Hf O O O Hf O O O O O Hf Hf Hf Hf Hf Hf O O Hf O O O O Hf Hf O Hf O O Hf O Hf O O O O Hf Hf Hf O O O O O O Y O Y P Y O O O P O O O O Y O Y O O Y O", "tags": "1100011110000011101010000110011010101000100101000000110010011111111111001212111211112212122112111112212212221221121221222122121222221111221212111111111111111111111111", "positions_angstrom": [[4.199, 9.353, 13.023], [6.746, 1.148, 10.614], [5.775, 4.204, 5.336], [0.482, 7.724, 5.979], [7.397, 4.171, 7.346], [2.738, 3.682, 9.775], [5.104, 9.502, 11.642], [2.578, 2.926, 17.006], [6.514, 2.713, 11.623], [7.151, 4.893, 5.899], [1.87, 5.605, 8.215], [2.647, 4.184, 8.225], [4.549, 8.046, 6.237], [10.038, 4.964, 7.211], [6.878, 2.291, 9.386], [7.19, 4.978, 9.839], [6.516, 6.422, 9.505], [0.224, 9.252, 5.435], [7.653, 7.624, 9.482], [6.677, 8.81, 7.35], [5.39, 0.634, 11.444], [1.114, 0.074, 5.888], [10.056, 5.0, 5.58], [2.691, 8.866, 8.14], [0.391, 0.531, 7.256], [1.695, 5.319, 11.588], [2.811, 4.157, 11.333], [0.072, 7.45, 7.555], [1.223, 1.496, 5.106], [10.334, 5.982, 9.771], [1.658, 10.18, 10.254], [8.544, 4.627, 5.075], [2.601, 8.929, 9.773], [0.797, 4.043, 5.099], [2.633, 3.157, 12.569], [3.434, 2.932, 5.391], [6.866, 10.237, 9.6], [5.918, 7.465, 6.868], [4.088, 4.281, 7.49], [10.306, 6.548, 5.097], [4.709, 6.583, 13.172], [8.363, 1.619, 7.441], [0.286, 5.98, 8.235], [8.936, 3.435, 11.09], [2.669, 10.062, 5.941], [7.401, 4.014, 11.164], [9.507, 0.617, 8.063], [7.537, 9.067, 8.696], [5.611, 6.534, 8.161], [2.092, 7.518, 5.927], [8.942, 9.605, 8.168], [4.738, 3.371, 6.293], [8.225, 0.865, 11.408], [9.807, 1.372, 9.454], [7.131, 2.637, 7.831], [1.788, 3.089, 7.353], [1.69, 2.805, 15.699], [5.706, 2.26, 7.064], [6.842, 6.506, 5.931], [6.85, 5.093, 12.314], [6.494, 8.806, 11.964], [9.443, 1.876, 10.944], [5.385, 5.77, 11.979], [5.468, 6.707, 10.688], [4.403, 4.541, 11.55], [1.86, 7.606, 10.369], [5.64, 9.503, 15.804], [4.09, 9.071, 10.424], [1.108, 0.197, 11.709], [0.785, 6.549, 10.987], [1.808, 2.898, 5.715], [3.081, 8.616, 6.575], [-0.148, 0.883, 17.778], [1.725, 9.6, 23.578], [8.599, 1.05, 19.779], [5.225, 9.598, 23.574], [7.263, 8.836, 18.12], [0.112, 7.107, 19.434], [9.837, 8.793, 18.522], [3.476, 3.2, 23.14], [8.74, 3.541, 16.464], [3.5, 1.342, 19.324], [6.761, 1.291, 17.686], [3.481, 6.548, 15.29], [3.478, 4.67, 21.749], [6.977, 4.668, 21.758], [8.388, 1.984, 15.386], [1.734, 7.157, 23.522], [1.6, 8.422, 19.632], [-0.025, 4.672, 21.761], [6.975, 3.196, 23.144], [3.435, 9.955, 18.441], [5.269, 0.758, 19.996], [8.725, 7.156, 23.529], [3.561, 4.958, 19.2], [0.059, 2.018, 19.426], [6.021, 6.428, 15.253], [1.204, 8.067, 16.374], [1.803, 5.671, 19.972], [1.729, 4.348, 23.57], [6.979, 1.943, 21.558], [5.422, 0.805, 16.208], [3.484, 7.198, 21.564], [-0.032, 1.946, 21.563], [7.484, 6.397, 17.534], [5.228, 5.787, 22.046], [-0.027, 9.918, 21.764], [6.978, 7.196, 21.567], [5.189, 5.901, 19.874], [3.474, 9.918, 21.757], [8.723, 4.347, 23.578], [8.74, 4.818, 17.968], [1.859, 6.225, 16.597], [3.477, 8.449, 23.15], [3.63, 8.211, 19.548], [-0.025, 8.451, 23.157], [8.725, 5.788, 22.054], [1.662, 0.713, 19.978], [5.227, 1.904, 23.51], [6.976, 8.448, 23.154], [3.474, 1.943, 21.558], [3.771, 1.779, 17.09], [6.978, 9.915, 21.759], [5.227, 7.154, 23.523], [8.519, 10.345, 18.067], [-0.026, 3.2, 23.148], [0.153, 5.953, 17.745], [5.226, 0.532, 22.041], [-0.023, 7.199, 21.572], [8.723, 9.599, 23.582], [1.724, 0.535, 22.046], [5.223, 4.346, 23.57], [6.863, 7.196, 19.337], [7.234, 4.007, 18.943], [6.416, 1.94, 14.816], [8.733, 6.302, 19.878], [1.724, 1.908, 23.514], [8.724, 0.535, 22.047], [6.6, 2.296, 19.477], [1.728, 5.788, 22.048], [4.614, 3.158, 19.302], [8.722, 1.905, 23.521], [1.933, 2.688, 18.5], [3.349, 6.795, 18.136], [-0.182, 7.089, 12.13], [3.986, 0.926, 14.419], [4.909, 2.676, 13.253], [10.647, 9.667, 12.455], [8.619, 8.697, 12.296], [4.723, 5.978, 14.668], [7.266, 8.075, 15.991], [9.917, 3.761, 19.186], [9.561, 2.479, 13.958], [8.462, 10.567, 16.049], [3.198, 10.302, 13.729], [2.474, 0.524, 12.549], [5.484, 8.51, 19.873], [0.371, 1.659, 11.661], [3.071, 4.476, 17.202], [0.525, 7.942, 14.281], [0.914, 5.753, 14.838], [1.278, 9.71, 17.854], [2.225, 9.555, 14.564], [8.85, 8.188, 14.298], [0.836, 3.681, 13.992], [4.662, 4.454, 14.456]]}, "run_times": ["melt and quench of 2 cells with the learned potential PET-MAD, 64 runs (166 atoms): 2,109 to 5,119 s each on 4 vCPUs (AMD EPYC, Intel Xeon).", "r²SCAN relaxation, 128 runs (166 atoms): 110 to 1,414 s each on 16 vCPUs (AMD EPYC, Intel Xeon).", "HSE06 single point, 4 runs (166 atoms): 738 to 1,141 s each on 16 vCPUs (Intel Xeon)."]}